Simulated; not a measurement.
{"formula": "CaSc2O4", "space_group": "Fd-3m", "property": "dielectric response", "method": {"name": "r²SCAN perturbation theory, at 0 K", "program": "dft", "known_error": "In our tests against measurements, in r²SCAN, electronic permittivities under 5, in transition metals' compounds, were typically 10% off (4 crystals), and static ones under 20 were 4% off (85, mostly measured at room temperature)."}, "notes": ["The indices and the reflectance, at normal incidence, hold well below the gap and above the vibrations, and the polarisability is by Clausius and Mossotti's relation.", "Tensors have x along a and y in the plane of a and b, and a Born tensor is that of the atom at its site's listed position, with a row for each direction of the field.", "The listed frequencies are harmonic, at Γ and transverse, with each degenerate set given once. Stability away from Γ wasn't calculated.", "The remaining notes are on the crystal's structure and ground state.", "The gap in r²SCAN is typically 20 to 30% too narrow, by our tests."], "values": {"static_permittivity": 16.3, "electronic_permittivity": 3.78, "ionic_permittivity": 12.6, "refractive_index": 1.94, "principal_refractive_indices": [1.945, 1.945, 1.945], "birefringence": 0.0, "reflectance_below_the_gap": 0.103, "electronic_polarisability_Å3_per_formula_unit": 10.7, "static_permittivity_tensor": [[16.3, 0, 0], [0, 16.3, 0], [0, 0, 16.3]], "electronic_permittivity_tensor": [[3.78, 0, 0], [0, 3.78, 0], [0, 0, 3.78]], "born_charges_e": [{"site": "Ca", "mean": 2.47}, {"site": "Sc", "mean": 3.6, "tensor": [[3.6, 0.73, 0.73], [0.73, 3.6, 0.73], [0.73, 0.73, 3.6]]}, {"site": "O", "mean": -2.42, "tensor": [[-2.42, 0.07, 0.07], [0.07, -2.42, 0.07], [0.07, 0.07, -2.42]]}], "infrared_active_frequencies_cm-1": [202, 283, 404, 498], "permittivity_that_each_adds": [0.12, 11.3, 0.03, 1.09], "other_optical_frequencies_cm-1": [158, 222, 252, 305, 326, 367, 439, 463, 480, 556, 578, 637], "highest_polar_longitudinal_frequency_cm-1": 672}, "structure": {"origin_choice": 2, "cell": {"a": 9.068}, "sites": [["Ca", "8a", 0.125, 0.125, 0.125], ["Sc", "16d", 0.5, 0.5, 0.5], ["O", "32e", 0.2662, 0.2662, 0.2662]], "relaxed_in": "r²SCAN", "starting_structure": "a calculated one from the Open Quantum Materials Database"}, "ground_state": {"method": "r²SCAN", "program": "dft", "energy_above_hull_meV_per_atom": 25, "magnetic_order": "none"}, "notes_on_the_results": {"notes": ["Of the 12.6 that the ions add to the mean permittivity, 11.3 comes from the vibration at 283 cm⁻¹ (kinetic energy 57% O and 39% Sc) and 1.09 from that at 498 cm⁻¹ (74% O and 23% Sc). The lowest vibration that adds 0.1 or more is at 202 cm⁻¹ (53% Ca, 33% Sc and 14% O), and adds 0.12. The polar vibrations' mean frequency, weighted by what each adds and taken over inverse squares, is 290 cm⁻¹.", "The lowest optical vibration's kinetic energy is 87% Sc and 13% O, and the highest one's 100% O.", "The structure's symmetry forbids piezoelectricity.", "The remaining notes are on the crystal's structure and ground state.", "The crystal lies 25 meV per atom above another structure of this formula, a measured one (COD 1528585) in space group Pnma."]}, "run_times": {"this_property": ["r²SCAN DFPT Γ-point phonons, permittivity and Born charges with their ground state (14 atoms, 4×4×4 k-mesh, further k-points of its own for the field's response): 21 s on 16 vCPUs (AMD EPYC)."]}}